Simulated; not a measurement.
{"material": "amorphous As₂₉Ge₁₅S₄₆Te₁₀", "family": "infrared chalcogenide glasses", "design": {"base": "S", "second": "As", "second_percent": 29, "third": "Te", "third_percent": 10, "fourth": "Ge", "fourth_percent": 15}, "nominal_atomic_percent": {"As": 29.0, "Ge": 15.0, "S": 46.0, "Te": 10.0}, "method": "One cell of this glass, which learned potentials quenched from the melt and DFT then relaxed. One cell's values scatter about the glass's. The melts were cooled under a load, which was chosen to bring six trial glasses near their measured densities. So fast a quench leaves more disorder than a real glass has, and the composition may really crystallise or unmix. VASP then calculated the cells in r²SCAN+rVV10 at one k-point, without spin. A cell counts as relaxed if no force is over 0.15 eV/Å. A learned potential proposes how the ions follow a strain or a field, and directions in which it slides are pinned. That can leave one cell's modulus a fifth too high. The moduli are Voigt's averages, an upper bound. Neighbours are counted within 0.4 Å of the sum of their covalent radii but not across four-membered rings, and their means are over the atoms. The mean bond length averages each kind of bond's median. The formation energy is from the elements' crystals and molecules, whose runs had their own cutoff and k-meshes, with no correction. The electrons' responses are plain r²SCAN's. The spectrum is of independent electrons on a finer mesh, with the empty bands raised by HSE06's shift. Tauc's line is fitted where α is 100,000 to 400,000 per cm. The index is at 1550 nm, from that spectrum alone. The index leaves out the defects' absorption, below the Tauc gap or under 0.25 eV in r²SCAN. A nearly gapless cell's index can be a fifth from the others'.", "check_against_measurements": {"summary": "Against measurements on chalcogenide films and glasses, this method's mean error, and its root-mean-square error in a change, were: density 3% low and 4% (32 cases, and 1 with no value); Young's modulus 14% low and 20% (32 cases); index 7% high and 11% (18 cases); dielectric constant κ 4% high and 24% (8 cases, and 2 with no value); Tauc gap 22% low and 29% (27 cases). Over amorphous materials of all sorts, they were 1% high and 2% for 50 bond lengths, and 1% high and 13% for 53 coordination numbers. Between like materials the Tauc gap did no better than predicting no change. There were too few cases to judge dielectric constant κ. No formation energy or thermal conductivity was compared.", "properties": {"density": {"bar": "met", "least_change_taken_as_resolved": "10%"}, "Young's modulus": {"bar": "missed, with an error in a change of 20%, against a bar of 13% and 44% for predicting no change", "least_change_taken_as_resolved": "22%"}, "refractive index": {"bar": "missed, with an error in a change of 11%, against a bar of 3.5% and 22% for predicting no change", "least_change_taken_as_resolved": "13%"}, "mean bond length": {"bar": "missed, with an error in a change of 2.7% among films, against a bar of 2% and 22% for predicting no change", "least_change_taken_as_resolved": "4%"}, "mean coordination number": {"bar": "missed, with an error in a change of 13% (15% among films), against a bar of 10% and 69% for predicting no change", "least_change_taken_as_resolved": "17%"}}, "failed": {"Tauc gap, between like materials": "an error in a change of 29%, against a bar of 9% and 24% for predicting no change"}}, "atoms_in_the_cell": {"As": 30, "Ge": 15, "S": 47, "Te": 10}, "density_g_per_cm3": 3.322, "youngs_modulus_gpa": 13.875, "mean_coordination": 2.588, "mean_bond_length_angstrom": 2.349, "formation_energy_ev_per_atom": -0.11, "static_dielectric_constant": 8.004, "refractive_index": 2.484, "tauc_gap_ev": 1.738, "bulk_modulus_gpa": 9.778, "shear_modulus_gpa": 5.491, "electronic_dielectric_constant": 5.949, "hse06_gap_between_levels_at_gamma_ev": 1.528, "failures": [], "structure_from_the_learned_potential": {"cubic_cell_side_angstrom": 14.464, "positions_angstrom": {"As": [[6.82, 12.926, 2.895], [13.225, 9.331, 2.404], [1.075, 9.426, 13.818], [0.782, 1.227, 4.766], [3.858, 0.41, 6.05], [2.022, 8.857, 4.511], [0.61, 10.645, 3.387], [5.336, 9.326, 2.802], [7.515, 14.157, 8.36], [0.792, 3.547, 11.418], [3.55, 12.209, 1.263], [3.373, 8.683, 13.081], [6.219, 2.41, 1.166], [9.387, 0.352, 3.506], [10.693, 12.679, 11.642], [0.372, 10.681, 9.044], [7.737, 8.31, 4.869], [3.255, 9.589, 10.678], [2.203, 2.085, 9.898], [7.693, 5.89, 13.409], [9.292, 2.902, 3.298], [4.428, 3.093, 12.758], [11.106, 10.465, 8.783], [14.303, 6.251, 1.103], [4.66, 11.637, 3.379], [2.086, 10.22, 1.475], [0.477, 0.386, 10.425], [13.151, 9.083, 8.076], [8.547, 5.501, 9.92], [3.173, 8.233, 2.348]], "Ge": [[13.327, 12.08, 13.751], [10.557, 11.131, 0.995], [13.905, 2.695, 1.935], [8.014, 7.841, 7.275], [11.258, 5.713, 13.721], [6.866, 11.716, 14.096], [6.939, 1.391, 5.279], [12.081, 14.18, 1.716], [10.201, 7.375, 9.675], [12.425, 5.565, 2.635], [7.634, 11.222, 7.519], [13.156, 8.189, 4.549], [1.3, 12.996, 6.879], [4.723, 6.469, 11.357], [11.966, 4.556, 10.418]], "S": [[7.042, 9.367, 8.56], [4.335, 7.877, 9.685], [11.387, 3.847, 12.476], [14.225, 1.685, 12.123], [1.204, 8.849, 10.091], [12.178, 11.987, 10.056], [13.948, 3.895, 9.566], [10.172, 9.398, 10.565], [13.631, 13.351, 7.367], [5.917, 12.638, 7.785], [7.55, 11.595, 12.132], [1.56, 13.539, 4.702], [10.727, 5.026, 1.303], [10.25, 13.335, 0.752], [13.134, 3.738, 3.729], [7.545, 3.416, 4.62], [12.48, 13.75, 12.587], [0.619, 7.075, 4.722], [1.118, 1.36, 2.517], [5.526, 1.725, 6.978], [13.129, 6.924, 13.781], [9.091, 12.527, 8.585], [2.857, 6.515, 12.599], [11.519, 10.674, 2.977], [7.204, 5.924, 8.16], [4.647, 11.186, 14.063], [12.208, 6.758, 10.436], [12.884, 9.89, 5.98], [11.518, 6.678, 4.367], [0.814, 11.443, 12.837], [8.417, 2.808, 1.201], [5.772, 0.409, 3.619], [9.608, 7.117, 13.109], [2.797, 14.213, 8.01], [13.895, 12.927, 1.287], [8.816, 0.263, 5.703], [1.764, 10.849, 7.2], [5.484, 8.477, 4.912], [6.681, 13.683, 0.757], [11.627, 14.438, 3.891], [6.498, 7.497, 12.34], [2.665, 2.255, 5.502], [0.42, 4.136, 0.531], [12.294, 1.704, 0.743], [10.237, 7.689, 7.442], [6.499, 2.501, 13.377], [11.884, 10.374, 13.804]], "Te": [[13.551, 1.182, 8.312], [7.188, 6.403, 1.521], [5.019, 4.808, 1.547], [9.987, 0.669, 10.773], [7.267, 0.473, 10.882], [3.674, 0.816, 11.663], [5.155, 4.112, 10.457], [8.228, 10.06, 1.241], [8.566, 10.754, 5.161], [10.189, 3.879, 8.688]]}}, "structure_relaxed_by_dft": {"cubic_cell_side_angstrom": 14.516, "positions_angstrom": {"As": [[6.83, 12.809, 3.119], [13.403, 9.48, 2.423], [1.013, 9.492, 13.89], [0.767, 1.34, 4.708], [3.8, 0.408, 6.037], [2.094, 8.865, 4.523], [0.787, 10.712, 3.367], [5.418, 9.276, 3.006], [7.631, 14.312, 8.4], [0.807, 3.571, 11.315], [3.967, 12.034, 1.159], [3.219, 8.681, 13.003], [6.057, 2.584, 1.422], [9.408, 0.421, 3.435], [10.797, 12.788, 11.719], [0.373, 10.685, 8.924], [7.65, 8.214, 5.094], [3.158, 9.528, 10.608], [2.216, 2.143, 9.759], [7.705, 5.908, 13.5], [9.184, 2.987, 3.183], [4.182, 2.931, 12.889], [11.094, 10.503, 8.89], [14.285, 6.411, 1.123], [4.628, 11.602, 3.512], [2.257, 10.217, 1.445], [0.47, 0.437, 10.233], [13.098, 9.123, 8.079], [8.563, 5.564, 10.119], [3.26, 8.19, 2.37]], "Ge": [[13.472, 12.222, 13.799], [10.779, 11.25, 1.068], [13.947, 2.821, 1.88], [7.988, 7.893, 7.498], [11.31, 5.772, 13.725], [7.167, 11.503, 14.296], [6.892, 1.333, 5.239], [12.173, 14.334, 1.644], [10.231, 7.401, 9.799], [12.416, 5.642, 2.594], [7.706, 11.296, 7.638], [13.206, 8.309, 4.555], [1.163, 13.07, 6.756], [4.73, 6.432, 11.478], [12.055, 4.585, 10.435]], "S": [[7.121, 9.49, 8.788], [4.354, 7.826, 9.762], [11.649, 3.889, 12.545], [14.276, 1.705, 11.986], [1.204, 8.766, 9.766], [12.239, 12.019, 10.12], [13.988, 3.934, 9.472], [10.276, 9.416, 10.717], [13.567, 13.403, 7.305], [6.032, 12.778, 7.742], [7.758, 11.64, 12.313], [1.469, 13.68, 4.598], [10.715, 5.085, 1.253], [10.354, 13.429, 0.699], [13.124, 3.817, 3.685], [7.393, 3.385, 4.491], [12.616, 13.865, 12.608], [0.599, 7.173, 4.797], [1.127, 1.504, 2.454], [5.505, 1.67, 6.975], [13.11, 7.09, 13.857], [9.195, 12.645, 8.616], [2.794, 6.49, 12.639], [11.796, 10.924, 3.048], [7.164, 5.987, 8.399], [5.153, 10.444, 0.088], [12.27, 6.789, 10.485], [12.773, 9.954, 6.006], [11.533, 6.836, 4.283], [0.9, 11.502, 12.894], [8.252, 2.863, 1.084], [5.758, 0.27, 3.614], [9.632, 7.112, 13.064], [2.691, 14.217, 7.955], [14.033, 13.101, 1.28], [8.835, 0.309, 5.652], [1.615, 10.894, 6.983], [5.413, 8.52, 5.172], [6.721, 13.429, 0.913], [11.662, 0.151, 3.812], [6.484, 7.512, 12.448], [2.674, 2.3, 5.488], [0.408, 4.319, 0.514], [12.389, 1.797, 0.633], [10.216, 7.714, 7.558], [5.824, 1.731, 13.835], [12.08, 10.475, 13.92]], "Te": [[13.545, 1.212, 8.154], [7.168, 6.507, 1.508], [4.961, 5.046, 0.997], [10.074, 0.696, 10.79], [7.346, 0.525, 10.93], [3.585, 0.779, 11.534], [5.268, 4.044, 10.744], [8.601, 9.976, 1.403], [8.59, 10.641, 5.287], [10.165, 3.877, 8.84]]}}, "run_times": ["melt and quench on a learned NEP in LAMMPS, and an anneal on PET-MAD-S 1.6, 6 runs (98 to 102 atoms): 821 to 1,360 s each on 4 vCPUs (AMD EPYC, Intel Xeon).", "r²SCAN+rVV10 relaxation in VASP, 6 runs (98 to 102 atoms): 446 to 1,208 s each on 16 vCPUs (AMD EPYC, Intel Xeon).", "r²SCAN response to a field in VASP, 4 runs (98 to 102 atoms): 2,306 to 3,555 s each on 16 vCPUs (AMD EPYC).", "r²SCAN+rVV10 force constants in VASP, 4 runs (98 to 102 atoms): 421 to 1,080 s each on 16 vCPUs (AMD EPYC, Intel Xeon).", "r²SCAN+rVV10 elastic constants in VASP, 5 runs (98 to 102 atoms): 851 to 1,665 s each on 16 vCPUs (AMD EPYC, Intel Xeon).", "HSE06 levels in VASP, 4 runs (98 to 102 atoms): 184 to 205 s each on 16 vCPUs (AMD EPYC).", "r²SCAN optical spectrum in VASP, 4 runs (98 to 102 atoms): 504 to 1,089 s each on 16 vCPUs (AMD EPYC).", "r²SCAN+rVV10 elastic constants in VASP, with no result: 1,931 s on 16 vCPUs (Intel Xeon)."]}